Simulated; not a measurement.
{"property": "core-level binding energies and their shifts (XPS)", "surface": "Ru(0001), with a quarter layer of O in hcp hollows (2×2)", "species": "SiMe2Cl2 (dichlorodimethylsilane), after a reaction on the surface. It is split into C2H6ClSi (bonded to the surface's O and Ru) and Cl (bonded to the surface's Ru). Within the adsorbate 1 Si–Cl bond opened. Within the slab 1 Ru–O bond opened.", "structure_from": "r²SCAN+rVV10 in our DFT code relaxed it, after a search with a learned potential. That search was for the whole adsorbate and met this product on the way, so other products may lie lower, and the barrier to it wasn't calculated. In that functional it lies at -2.26 eV from the clean slab and the free adsorbate.", "series": ["Core levels of the products of the adsorption of the methylchlorosilanes on Ru(0001), with a quarter layer of O in hcp hollows (2×2), changing the number of Cl", "Core levels of the products of the adsorption of SiMe2Cl2 on the metals, nitrides and oxides that meet in selective deposition, changing the surface", "Core levels of the products of the adsorption of SiMe2Cl2 on Ru(0001), changing how the surface is ended"], "slab": "The slab was cut from the bulk crystal, with 4 atomic layers. The lowest 2 are held at the bulk's places. Here its cell has 64 Ru, 4 O, Si, 2 C, 6 H and 2 Cl in all, on 1.01 nm², which makes 0.99 of the added species per nm².", "definition": "A binding energy is the energy that takes one electron out of that atom's core shell, with the other electrons relaxed and the nuclei held, as in the main line of an X-ray photoelectron spectrum (XPS). It counts from the Fermi level. For a shift from a gas, the clean face's work function is added. A shift is this line less the other, so that a positive one is a higher binding energy. Its initial-state part is the change in the depth of the shell's Kohn–Sham level without a hole, and its final-state part is the rest, which is negative where the hole is better screened. Satellites, multiplets and vibrations are left out.", "method": "Plane-wave PAW DFT in VASP 6.6.1, in r²SCAN, RPBE and PBEsol, all on that one structure, with a cutoff of 450 eV, real-space projectors, Gaussian smearing of 0.15 eV, a shifted 3×3 mesh, and the Coulomb kernel cut off across the vacuum. The PAW files are Ru, O, Si_GW, C, H and Cl_GW. Each energy is the difference of two self-consistent total energies, with and without the hole (ΔSCF). The hole is spherical and has no spin, and the rest of the core is frozen. The runs have no spin. The electron goes to the Fermi level. Our own classical correction, for a charge and its mirror image with the calculated dipole, takes out the repulsion of the hole's periodic images. Charges are Bader's, from critic2, and count the hole's own. They're only a rough guide to a shift, since a hole makes its atom's basin swell, and the border between two atoms of one element moves easily. So a species' gain of Bader electrons overstates what the hole draws from the slab, most of all where its atom is bonded to the surface. A bond here is a distance within about 0.4 Å of the sum of two covalent radii. For H that is 0.3 Å, so a line's fragment may be named without an H that bridges to the surface.", "scale": "The calculation gives only differences, so each functional is made to match one measured line of each element, which no shift depends on: Si 2p3/2 at 107.1 eV in SiH4 gas (our estimate from the 107.3 eV that Ozaki et al., 2016 give for Si 2p, which we take for the doublet's centre); Cl 2p3/2 at 207.39 eV in HCl gas (as given by Beach, 1985); C 1s at 290.84 eV in CH4 gas (as given by Wang and Chong, 2025); Ru 3d5/2 at 280 eV from the Fermi level in ruthenium (as given by the X-Ray Data Booklet); O 1s at 539.9 eV in H2O gas (as given by Ozaki et al., 2016).", "known_errors": "Our lab check was on faces of metals, clean and with atoms or small molecules. r²SCAN missed 19 measured shifts of the substrate's own top atoms by 0.07 eV on average, or 20% of their mean size (RPBE by 0.06 eV and PBEsol by 0.06 eV), and by 0.1 at most, and had the right sign in 15 of the 15 of 0.2 eV or more. It missed 34 binding energies by 0.20 eV on average, or 0.05% (RPBE by 0.26 eV and PBEsol by 0.27 eV), and by 0.7 at most. In a change of those from one species or surface to another it missed by 0.29 eV, or 23% of the changes' mean size. That met our own marks. It had no case like this one, with such a species on this sort of substrate, so these values' errors may be larger. On the molecules by which we chose the PAW files, r²SCAN's shifts differed on average from those of all-electron PySCF, whose whole core relaxes, by 0.18 eV for Si (7%; 6 molecules; 0.11 eV in the final-state part alone), 0.09 eV for Cl (3%; 7 molecules; 0.03 eV in the final-state part alone), 0.05 eV for C (1%; 10 molecules; 0.03 eV in the final-state part alone), 0.34 eV for Ru (5%; 3 molecules; 0.07 eV in the final-state part alone) and 0.03 eV for O (2%; 8 molecules; 0.05 eV in the final-state part alone). In tests on Al, Cu or Ru, a line moved by 0.02 eV on average and 0.07 at most with the holes twice as far apart, at the same coverage (6 holes, in PBEsol); by 0.01 eV on average and 0.02 at most with a finer k-mesh (6 holes, in PBEsol); by 0.04 eV on average and 0.14 at most with a cutoff of 600 eV and exact projectors (6 holes, in r²SCAN). At the top of a tall species the holes' distance moved one by 0.11 eV. No thicker slab of a metal was tested. No shift of a surface species from a free molecule was checked against measurements, and such a one also has the error of the face's vacuum level. The lines are for this coverage, and include the field of the species in the other cells. In three PBEsol tests outside metals, a quarter of the coverage moved a line by 0.14 to 0.37 eV, or 14 to 27% of the species' change to the vacuum level. A line also depends on its structure: bonds 0.02 Å shorter moved one molecule's Hf 4f by 0.22 eV.", "substrate": {"about": "Its own lines are of a hole in a supercell of 96 atoms of the bulk crystal, at the slab's calculated lattice. The scales' crystals have lattices of their own, so even a pure metal's line can differ a little from the one that sets its scale.", "binding_energy_eV": {"Ru 3d5/2": {"r²SCAN": 279.99, "RPBE": 280.0, "PBEsol": 279.99}}, "clean_face's_work_function_eV": {"r²SCAN": 5.21, "RPBE": 5.02, "PBEsol": 5.3}, "work_function_with_the_species_in_r²SCAN_eV": 4.28}, "lines": [{"line": "Si 2p3/2", "atom": "Si1", "which_is": "Si in C2H6ClSi, bonded to 2 C and Cl, and to O of the surface", "atoms_like_it_with_itself": 1, "bond_lengths_ang": {"C": [1.84, 1.84], "Cl": [2.14], "surface O": [1.62]}, "height_over_the_clean_face's_outermost_heavy_atom_ang": 1.9, "binding_energy_eV": {"r²SCAN": 101.34, "RPBE": 101.29, "PBEsol": 101.24}, "shifts": [{"from": "free SiMe2Cl2's Si bonded to 2 C and 2 Cl", "eV": {"r²SCAN": -1.51, "RPBE": -1.59, "PBEsol": -1.44}, "initial-state_part_in_r²SCAN_eV": 0.42, "final-state_part_in_r²SCAN_eV": -1.93}], "in_r²SCAN": {"bader_charge_without_and_with_the_hole_e": [2.89, 2.28], "species'_gain_of_bader_electrons_with_the_hole": 0.6, "correction_for_the_hole's_images_already_included_eV": -0.08}}, {"line": "Cl 2p3/2", "atom": "Cl2", "which_is": "Cl, bonded to 3 Ru of the surface", "atoms_like_it_with_itself": 1, "bond_lengths_ang": {"surface Ru": [2.45, 2.54, 2.56]}, "height_over_the_clean_face's_outermost_heavy_atom_ang": 0.8, "binding_energy_eV": {"r²SCAN": 198.54, "RPBE": 198.62, "PBEsol": 198.68}, "shifts": [{"from": "free SiMe2Cl2's Cl bonded to Si", "eV": {"r²SCAN": -2.07, "RPBE": -2.1, "PBEsol": -1.83}, "initial-state_part_in_r²SCAN_eV": 1.32, "final-state_part_in_r²SCAN_eV": -3.39}], "in_r²SCAN": {"bader_charge_without_and_with_the_hole_e": [-0.47, -0.02], "species'_gain_of_bader_electrons_with_the_hole": 0.57, "correction_for_the_hole's_images_already_included_eV": -0.01}}, {"line": "C 1s", "atom": "C3", "which_is": "C in C2H6ClSi, bonded to 3 H and Si", "atoms_like_it_with_itself": 2, "bond_lengths_ang": {"H": [1.09, 1.09, 1.09], "Si": [1.84]}, "height_over_the_clean_face's_outermost_heavy_atom_ang": 2.9, "doubt": "With a hole in every cell the work function is under 2 eV, so the species probably draws too many electrons. In one such test, putting the holes twice as far apart cut those by 30%, and the line by 0.11 eV.", "binding_energy_eV": {"r²SCAN": 284.44, "RPBE": 284.54, "PBEsol": 284.45}, "shifts": [{"from": "free SiMe2Cl2's C bonded to 3 H and Si", "eV": {"r²SCAN": -0.87, "RPBE": -0.92, "PBEsol": -0.82}, "initial-state_part_in_r²SCAN_eV": 0.69, "final-state_part_in_r²SCAN_eV": -1.56}], "in_r²SCAN": {"bader_charge_without_and_with_the_hole_e": [-0.77, -1.41], "species'_gain_of_bader_electrons_with_the_hole": 0.39, "correction_for_the_hole's_images_already_included_eV": -0.23}}, {"line": "Cl 2p3/2", "atom": "Cl4", "which_is": "Cl in C2H6ClSi, bonded to Si, and to Ru of the surface", "atoms_like_it_with_itself": 1, "bond_lengths_ang": {"Si": [2.14], "surface Ru": [2.58]}, "height_over_the_clean_face's_outermost_heavy_atom_ang": 1.3, "binding_energy_eV": {"r²SCAN": 199.55, "RPBE": 199.56, "PBEsol": 199.52}, "shifts": [{"from": "free SiMe2Cl2's Cl bonded to Si", "eV": {"r²SCAN": -1.06, "RPBE": -1.16, "PBEsol": -0.99}, "initial-state_part_in_r²SCAN_eV": 1.41, "final-state_part_in_r²SCAN_eV": -2.47}], "in_r²SCAN": {"bader_charge_without_and_with_the_hole_e": [-0.71, -0.08], "species'_gain_of_bader_electrons_with_the_hole": 0.39, "correction_for_the_hole's_images_already_included_eV": -0.06}}, {"line": "Ru 3d5/2", "atom": "Ru5", "which_is": "surface Ru bonded to 9 Ru, and to Cl of the species", "atoms_like_it_with_itself": 3, "bond_lengths_ang": {"Ru": "2.56 to 2.75", "species Cl": [2.45]}, "height_over_the_clean_face's_outermost_heavy_atom_ang": -1.2, "binding_energy_eV": {"r²SCAN": 279.64, "RPBE": 279.67, "PBEsol": 279.69}, "shifts": [{"from": "the substrate's own line", "eV": {"r²SCAN": -0.35, "RPBE": -0.33, "PBEsol": -0.3}, "initial-state_part_in_r²SCAN_eV": -0.29, "final-state_part_in_r²SCAN_eV": -0.06}], "in_r²SCAN": {"bader_charge_without_and_with_the_hole_e": [0.1, -0.19], "range_of_the_like_atoms'_initial-state_shifts_from_this_one_eV": [-0.03, 0.06], "correction_for_the_hole's_images_already_included_eV": 0.0}}, {"line": "O 1s", "atom": "O6", "which_is": "surface O bonded to 2 Ru, and to Si of the species", "atoms_like_it_with_itself": 1, "bond_lengths_ang": {"Ru": [2.14, 2.15], "species Si": [1.62]}, "height_over_the_clean_face's_outermost_heavy_atom_ang": 0.5, "binding_energy_eV": {"r²SCAN": 530.58, "RPBE": 530.6, "PBEsol": 530.78}, "in_r²SCAN": {"bader_charge_without_and_with_the_hole_e": [-1.37, -0.88], "correction_for_the_hole's_images_already_included_eV": -0.02}}, {"line": "Ru 3d5/2", "atom": "Ru7", "which_is": "surface Ru bonded to O and 9 Ru, and to Cl of the species", "atoms_like_it_with_itself": 1, "bond_lengths_ang": {"O": [2.01], "Ru": "2.58 to 2.87", "species Cl": [2.56]}, "height_over_the_clean_face's_outermost_heavy_atom_ang": -1.1, "binding_energy_eV": {"r²SCAN": 280.09, "RPBE": 280.08, "PBEsol": 280.09}, "shifts": [{"from": "the substrate's own line", "eV": {"r²SCAN": 0.1, "RPBE": 0.09, "PBEsol": 0.1}, "initial-state_part_in_r²SCAN_eV": 0.18, "final-state_part_in_r²SCAN_eV": -0.08}], "in_r²SCAN": {"bader_charge_without_and_with_the_hole_e": [0.32, 0.01], "correction_for_the_hole's_images_already_included_eV": 0.0}}], "agreement_of_the_functionals": {"shifts_whose_sign_they_agree_on": 5, "shifts_whose_sign_they_disagree_on": 0, "other_shifts_within_0.1_eV_of_zero_in_one_or_more": 1, "their_mean_span": "0.13 eV, or 13% of the shifts' mean size"}, "clean_face's_top_atoms'_binding_energies_in_r²SCAN_eV": ["O bonded to 3 Ru, 0.0 Å deep: 530.12", "Ru bonded to O and 9 Ru, 1.1 Å deep: 280.10", "Ru bonded to 9 Ru, 1.2 Å deep: 279.49", "Ru bonded to 12 Ru, 3.2 Å deep: 280.20"], "structure": {"about": "In Å, with z along the outward normal. The atoms with lines are numbered, and the rest of the species and the slab's nearest atoms follow.", "cell_ang": [[10.788, 0.0, 0.0], [-5.394, 9.343, 0.0], [0.0, 0.0, 22.0]], "atoms": ["Si1 0.00 0.00 0.00", "Cl2 3.77 -0.51 -1.10", "C3 1.04 1.18 0.96", "Cl4 -1.76 1.07 -0.56", "Ru5 3.86 0.88 -3.12", "O6 0.68 -0.36 -1.43", "Ru7 5.17 -1.47 -3.02", "C -0.57 -1.52 0.88", "H 0.29 -2.14 1.13", "H -1.10 -1.27 1.81", "H -1.24 -2.09 0.24", "H 0.51 1.54 1.85", "H 1.30 2.04 0.34", "H 1.96 0.69 1.28", "O 6.67 -0.65 -1.96", "Ru -0.17 -1.43 -3.07", "Ru 1.16 0.92 -3.09", "Ru 2.59 -1.47 -3.13", "Ru 2.52 1.71 -5.15", "Ru 3.90 -0.67 -5.18", "Ru 5.25 1.70 -5.13", "Ru 3.88 -3.72 -3.08", "Ru -1.52 0.92 -3.13", "Ru 5.22 -2.97 -5.14", "Ru 6.58 -3.76 -3.14", "Ru 6.59 -0.66 -5.19", "Ru 2.46 3.21 -3.05", "Ru 6.58 1.01 -3.07", "Ru 5.31 3.20 -3.04", "Ru 8.04 -1.49 -3.06", "O 3.90 -5.33 -1.92", "O 3.89 4.02 -1.91", "Ru 7.84 3.22 -3.05"]}, "run_times": ["the ground state of a slab in VASP, in PBEsol and then RPBE and then r²SCAN (79 atoms): 2,807 s on 16 vCPUs (AMD EPYC).", "a core hole of a slab in VASP, in PBEsol and then RPBE and then r²SCAN, 7 runs (79 atoms): 1,453 to 4,465 s each on 16 vCPUs (AMD EPYC, Intel Xeon)."]}